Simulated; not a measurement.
{"formula": "BaMnIn2I6", "space_group": "R3", "property": "magnetic ground state among collinear orders", "method": {"name": "r²SCAN+U+rVV10 (U = 1.7 eV on Mn)", "program": "dft", "known_error": "On oxides and halides with a U in our tests, it told rightly whether a magnet has a net moment or is an antiferromagnet in 158 of 184, missed measured ordered moments by 0.3 μB on average, and gave an order to 10 of 11 that really have none. Its competing phases and elements may have used any of our builds. Put on one zero, their energies agreed within 0.13 meV per atom in nine of ten, but about one magnetic run in fifty ended in another state."}, "notes": ["The moments are spins alone, and a site's is that within a sphere whose radius is about 0.4 of its atom's shortest bond.", "The values with spin–orbit coupling rest on a further run, with no atom moved and the spins started along c. All the others leave it out.", "In our tests on five chlorides and bromides, the gap in r²SCAN with a U was up to 1.5 eV too narrow."], "caution": "Some of these results are doubtful; see the notes after them.", "values": {"magnetic_order": "antiferromagnetic", "kind_of_order_is_decided_in_this_method": false, "net_moment_μB_per_formula_unit": 0.0, "site_moments_μB": {"Mn": [4.63, -4.63]}, "with_spin_orbit": {"sizes_of_spin_moments_μB": {"Mn": 4.62}}, "without_it_on_the_same_k_points": {"sizes_of_spin_moments_μB": {"Mn": 4.63}}, "list_of_orders": [{"order": "the ground state's order (spins opposed in 1/3 of the Mn–Mn pairs at 8.47 Å)", "energy_meV_per_magnetic_atom": -0.7}, {"order": "spins opposed in all of the Mn–Mn pairs at 8.47 Å", "energy_meV_per_magnetic_atom": -0.7}, {"order": "spins opposed in 2/3 of the Mn–Mn pairs at 8.47 Å", "energy_meV_per_magnetic_atom": -0.3}, {"order": "parallel spins", "energy_meV_per_magnetic_atom": 0}]}, "structure": {"cell": {"a": 8.497, "c": 20.708}, "sites": [["Ba", "3a", 0, 0, 0], ["Mn", "3a", 0, 0, 0.4953], ["In", "3a", 0, 0, 0.2868], ["In", "3a", 0, 0, 0.7959], ["I", "9b", 0.0248, 0.4045, 0.237], ["I", "9b", 0.0687, 0.687, 0.0752]], "relaxed_in": "r²SCAN+U+rVV10 (U = 1.7 eV on Mn)", "starting_structure": "a calculated one from the Alexandria database"}, "ground_state": {"method": "r²SCAN+U+rVV10", "program": "dft", "energy_above_hull_meV_per_atom": 105}, "notes_on_the_results": {"notes": ["By their coarse meshes of k-points, the list's energies can be several meV off.", "The magnetic order is undecided, since the lowest states are too close to rank with confidence. One of them has a net moment of 5.0 μB per formula unit, and the values are for another. Spins are opposed in 1/3 of the Mn–Mn pairs at 8.47 Å and in 2/3 at 8.50 Å. The spins form alternating (101) layers, 6.9 Å apart. With its spins parallel, the net moment is 5.00 μB per formula unit, which counts the spin outside the spheres too. The spins lie 8.5 Å or more apart and hardly couple, so they would be paramagnetic at all but the lowest temperatures.", "This is the lowest state found from four collinear starts. The list's distances and energies, per Mn, are from rougher runs with fewer k-points, on the structure relaxed from parallel spins. With the full k-points, and relaxed only where that promised a gain, this state lies 0.4 meV per Mn below parallel spins. Relaxing this order promised next to no gain, so its structure is the one to which the parallel start relaxed. The gap depends on the order: in r²SCAN+U+rVV10 and on the same k-points, another state, with a net moment of 5.0 μB per formula unit, has a gap that is 0.06 eV narrower."]}}